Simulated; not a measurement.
{"formula": "MgPdGa", "space_group": "P-6m2", "property": "Bader charges", "method": {"name": "r²SCAN, with Bader's analysis of the density", "program": "our DFT code", "known_error": "In our tests on over 100 crystals, our DFT code's and VASP's mean charges of an element differed by 0.01 e in the median, and by about 0.3 e at most, in perchlorates, where our DFT code's match a calculation with all the electrons."}, "notes": ["A Bader charge is not an oxidation state: in a salt it's usually smaller, and in an alloy it also counts how the atoms share the space.", "Our own script averages the atoms' charges, and gives any maximum of the density on a bond between two like atoms of a non-metal or metalloid to those atoms.", "Electrons between the atoms, as in an electride, count as an atom's unless the density has a maximum there."], "caution": "The crystal's structure or ground state is in some doubt; see the notes after the results.", "structure": {"cell": {"a": 4.364, "c": 2.976}, "sites": [["Mg", "1a", 0, 0, 0], ["Pd", "1d", "1/3", "2/3", 0.5], ["Ga", "1f", "2/3", "1/3", 0.5]], "relaxed_in": "r²SCAN", "starting_structure": "a calculated one from the Alexandria database"}, "values": {"mean_charges_e": {"Mg": 1.6, "Pd": -1.3, "Ga": -0.31}, "mean_basin_volumes_Å3": {"Mg": 5.8, "Pd": 24.0, "Ga": 19.2}}, "ground_state": {"method": "r²SCAN", "program": "our DFT code", "energy_above_hull_meV_per_atom": 34, "magnetic_order": "none"}, "notes_on_the_results": {"notes": ["The remaining notes are on the crystal's structure and ground state.", "The crystal lies 34 meV per atom above another structure of this formula, one built by analogy with a form of LiPdGa, in space group Pnma."]}, "run_times": {"this_property": ["Our DFT code, r²SCAN single point with Bader charges (3 atoms, 4,950 k-points): 33 s on 4 vCPUs (Intel Xeon)."]}}